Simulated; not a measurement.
{"formula": "MgB7", "space_group": "Imma", "property": "surface energy and band edges", "of": {"face": "(1 1 0)", "termination": "half a plane of Mg, with 2 B at 0.45 Å beneath it as cut"}, "method": {"name": "r²SCAN on a slab, with HSE06 for the band edges that are marked so", "program": "dft", "known_error": "In our tests on ten faces, ionisation energies were on average 0.4 eV off in HSE06 and 0.8 in r²SCAN, and up to 1.1 and 1.7 too low (MgO), and seven faces' affinities 0.3 and 0.4 eV off on average, and up to 0.9 and 1.2; the surface energy is untested."}, "notes": ["The band edges are the crystal's own, and leave out the face's states in the gap.", "The cut leaves half of one plane on each side, and a face that ends in a whole plane can have very different values.", "The slab is bare and stoichiometric. A learned potential (PET-OMat) chose its cut and starting positions, from which r²SCAN relaxed it, with its middle held. A reconstruction may have been missed.", "The remaining notes are on the crystal's structure and ground state.", "The gap in r²SCAN is typically 20 to 30% too narrow, by our tests."], "caution": "Some of these results are doubtful; see the notes after them.", "values": {"surface_energy_J_per_m2": 3.01, "ionisation_energy_eV": 5.19, "electron_affinity_eV": 3.5, "ionisation_energy_hse06_eV": 5.54, "electron_affinity_hse06_eV": 3.39, "gap_at_face_eV": 0.14, "filled_surface_states_above_valence_top_eV": 0.51, "empty_surface_states_below_conduction_bottom_eV": 1.04, "tensile_surface_stress_averaged_over_directions_N_per_m": 1.1, "outer_atoms_move_out_from_slab_middle_A": {"Mg": 0.23}}, "structure": {"cell": {"a": 5.957, "b": 10.436, "c": 8.1}, "sites": [["Mg", "4c", 0.25, 0.25, 0.25], ["Mg", "4e", 0, 0.25, 0.6348], ["B", "8h", 0, 0.0825, 0.1761], ["B", "8h", 0, 0.1411, 0.3843], ["B", "8h", 0, 0.1662, 0.9755], ["B", "16j", 0.1557, 0.0637, 0.8368], ["B", "16j", 0.2468, 0.078, 0.0447]], "relaxed_in": "r²SCAN", "starting_structure": "a measured one from the Crystallography Open Database", "slab": {"atoms": 192, "thickness_A": 15.5, "surface_cell": {"a": 7.25, "b": 13.55, "gamma": 97.7}}}, "ground_state": {"method": "r²SCAN", "program": "dft", "energy_above_hull_meV_per_atom": 0, "magnetic_order": "none"}, "notes_on_the_results": {"notes": ["Those states suggest that broken B–B bonds are left dangling, and a face that rebonds can have a far lower energy and other band edges.", "The surface stress isn't converged with thickness: a thinner slab gives 0.9 N/m.", "The cut breaks 24.7 B–B (1.74 to 1.85 Å) and 20.5 Mg–B (2.17 to 2.76 Å) bonds per nm², besides 8.2 Mg–B (2.82 to 2.84 Å) contacts, for the two new faces together.", "Another cut of this face gives 2.99 J/m², as the mean of its two sides.", "Another cut of this face gives 2.85 J/m², as the mean of its two sides.", "Another cut of this face gives 2.9 J/m², as the mean of its two sides."]}, "run_times": {"this_property": ["The learned potential PET-OMat, first guess at the structure, which DFT may not use (32 atoms): 7 s on 4 vCPUs (AMD EPYC).", "The learned potential PET-OMat, screening and relaxations of candidate slabs, 4 runs: from 2.5 min (at most 200 atoms, 1 face) to 9.3 min (at most 128 atoms, 12 faces) on 16 vCPUs, summing to 21 min.", "r²SCAN single point, 29 runs: from 14 s (64 atoms, 16 k-points, cell with vacuum) to 34 min (192 atoms, 32 k-points, cell with vacuum) on 16 vCPUs, summing to 2.9 h.", "r²SCAN single point, 4 runs: from 4 s (32 atoms, 45 k-points) to 26 s (64 atoms, 6 k-points, cell with vacuum) on 4 vCPUs (AMD EPYC), summing to 45 s.", "r²SCAN relaxation in a fixed cell, 15 runs (cell with vacuum): from 54 s (64 atoms, 9 k-points, 7 steps) to 67 min (192 atoms, 15 k-points, 6 steps) on 16 vCPUs, summing to 3.4 h.", "r²SCAN single point with band energies, 3 runs (cell with vacuum): from 3.0 min (96 atoms, 12 k-points, bands at 22 k-points) to 15 min (192 atoms, 12 k-points, bands at 17 k-points) on 16 vCPUs (AMD EPYC), summing to 22 min.", "r²SCAN single point with band energies, 2 runs (32 atoms, bands at 1 k-point): 4 s (45 k-points) and 5 s (32 k-points) on 4 vCPUs (AMD EPYC).", "HSE06 single point with band energies (32 atoms, 45 k-points, bands at 6 k-points): 1.7 min on 16 vCPUs (Intel Xeon).", "HSE06 single point, 5 runs (cell with vacuum): from 7.3 min (64 atoms, 6 k-points) to 1.9 h (128 atoms, 6 k-points) on 16 vCPUs, summing to 3.2 h.", "HSE06 single point (128 atoms, 6 k-points, cell with vacuum): 26 min on 32 vCPUs (AMD EPYC).", "Together these used 178 vCPU-hours.", "These runs were for 6 cuts of its faces together."]}}